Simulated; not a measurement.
{"formula": "BaIn2F8", "space_group": "C2/m", "property": "large polarons", "method": {"name": "r²SCAN, by Fröhlich's model and Feynman's solution of it, from the band masses, the Born charges and the vibrations at Γ", "program": "dft", "known_error": "In our tests on six simple semiconductors and halides, the electrons' coupling lay within 20% of the value that follows from measurements in five (listed by Devreese, arXiv:cond-mat/0004497) and was half of it in CuCl (whose measured phonon we took from memory), and holes, edges of d or f bands and compounds of Pb, Bi or Po weren't tested."}, "notes": ["Spin–orbit coupling is left out. Where an edge is made of the levels of In, other than s levels, it can change that carrier's mass severalfold, and the other values change with the mass.", "Masses are in electron masses, at the polar phonons' energy from each band edge, and α is the Fröhlich coupling. The model leaves out short-range forces, which can trap a carrier whatever its α.", "Here k is in the reciprocal vectors of the cell that is given.", "The remaining notes are on the crystal's structure and ground state.", "The gap of a halide in r²SCAN is typically 25 to 35% too narrow, by our tests."], "values": {"electron_frohlich_coupling": 3.31, "electron_polaron_binding_meV": 163, "electron_polaron_mass_m_e": 0.99, "hole_frohlich_coupling": null, "hole_polaron_binding_meV": null, "hole_polaron_mass_m_e": null, "mean_longitudinal_polar_phonon_meV": 47}, "structure": {"cell": {"a": 6.734, "b": 10.263, "c": 4.159, "beta": 98.75}, "sites": [["Ba", "2a", 0, 0, 0], ["In", "4h", 0, 0.3256, 0.5], ["F", "4g", 0, 0.2648, 0], ["F", "4i", 0.3978, 0, 0.2272], ["F", "8j", 0.1882, 0.1415, 0.5608]], "relaxed_in": "r²SCAN", "starting_structure": "a calculated one, made by putting other elements into a structure from the Materials Project or the Crystallography Open Database and relaxing it with the learned potential PET-OMat"}, "ground_state": {"method": "r²SCAN", "program": "dft", "energy_above_hull_meV_per_atom": 0, "magnetic_order": "none"}, "notes_on_the_results": {"notes": ["ε∞ is 2.60 and ε₀ is 9.14, and 1/ε∞ − 1/ε₀, as a mean over directions, is 0.276. The longitudinal polar modes that screen most lie between 25 and 60 meV.", "Electrons, at Γ: the conductivity mass is 0.48, and α uses ⟨√m⟩² = 0.48. Summed over the polar modes, α is 3.31, and with a mean phonon of 47 meV the length √(ħ/2mω) is 12.9 Å. The polaron is bound by 163 meV, and its mass is 0.99.", "Holes, at a point near k = (0.27, 0, 0.2): the conductivity mass is 5.4, and α uses ⟨√m⟩² = 6.6. Summed over the polar modes, α is 12.29, and with a mean phonon of 47 meV the length √(ħ/2mω) is 3.5 Å. The polaron is bound by 888 meV, and its mass is 5200. With the band's anisotropy, the coupling is taken to add to the polaron's mass as α = 15.64 would in a round band. By direction and band, the masses run from about 2.4 to 17 or more, so one mass stands for them only roughly. The polaron's binding and mass are unsure, since so strongly coupled a carrier may well trap itself and hop, which a large polaron's model doesn't describe. None of these numbers for the holes counts as a value, since in r²SCAN another valley at Γ, or a flat stretch of the band, lies within 0.05 eV of their edge, and the model leaves that out."]}, "run_times": {"this_property": ["r²SCAN DFPT Γ-point phonons, permittivity and Born charges with their ground state (11 atoms, 72 k-points, further k-points of its own for the field's response): 2.2 min on 4 vCPUs (AMD EPYC 7R13).", "r²SCAN single point with band energies, 5 runs (11 atoms, 72 k-points): from 9 s (bands at 1 k-point) to 15 s (bands at 105 k-points) on 4 vCPUs (Intel Xeon), summing to 52 s.", "r²SCAN single point with band energies (11 atoms, 72 k-points, bands at 197 k-points): 12 s on 16 vCPUs (Intel Xeon).", "Together these used 16 vCPU-minutes."]}}